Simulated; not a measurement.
{"formula": "Ti8IrSi2", "space_group": "C2/m", "property": "Mössbauer parameters", "of": {"nucleus": "193Ir"}, "method": {"name": "r²SCAN", "program": "dft", "known_error": "These runs use's own PAW data, which differ from the ground state's."}, "notes": ["Spin–orbit coupling is left out, which can move the gradients at and beside Ir. In our tests it moved some heavy elements' by next to nothing, and Bi's in Bi₂Se₃ by over half."], "values": {"sites": {"Ir": {"isomer_shift_mm_per_s": 2.18, "quadrupole_splitting_mm_per_s": 2.57, "Vzz_1e21_V_per_m2": 15.2, "asymmetry": 0.77, "Vzz_axis": "along b"}}}, "structure": {"cell": {"a": 14.57, "b": 3.968, "c": 6.664, "beta": 114.3}, "sites": [["Ti", "4i", 0.0865, 0, 0.4529], ["Ti", "4i", 0.1734, 0, 0.9198], ["Ti", "4i", 0.318, 0, 0.7271], ["Ti", "4i", 0.4658, 0, 0.2067], ["Ir", "2a", 0, 0, 0], ["Si", "4i", 0.3094, 0, 0.3281]], "relaxed_in": "r²SCAN", "starting_structure": "a calculated one from the Alexandria database"}, "ground_state": {"method": "r²SCAN", "program": "dft", "energy_above_hull_meV_per_atom": 102, "magnetic_order": "none"}, "notes_on_the_results": {"notes": ["The parameters are for atoms at rest. Velocities are for the γ ray of 73 keV. The splitting has the sign of eQVzz, for the ground level's tabulated quadrupole moment Q of +751 mb (Stone, IAEA, INDC(NDS)-0833, 2021).", "By Löwdin's projections in the DFT code, Ir's d orbitals hold 7.96 electrons, and dxy + dx²−y² − (dxz + dyz)/2 − dz² is −0.04, with z along the axis of Vzz. These counts move charge from anions to cations, so they compare only between sites with like neighbours, and to about 0.03 electron. A positive imbalance makes Vzz more positive, but uneven p orbitals, which aren't counted, often outweigh it.", "The isomer shift is against Ir metal, from the density at the nucleus by a straight line that is fitted to the measured shifts of 7 sites. So few sites make the known error itself unsure, and five of them are complex ions, which we calculated in salts of our own choice."]}, "run_times": {"this_property": ["r²SCAN single point with electric field gradients (11 atoms, 1,152 k-points): 3.9 min on 4 vCPUs (Intel Xeon).", "r²SCAN single point with electric field gradients on a coarser k-mesh as a check (11 atoms, 512 k-points): 49 s on 4 vCPUs (Intel Xeon).", "r²SCAN single point (11 atoms, 512 k-points): 27 s on 16 vCPUs (Intel Xeon).", "Together these used 26 vCPU-minutes."]}}